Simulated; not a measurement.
{"formula": "Cd4Te3Se", "space_group": "Pmm2", "property": "point defect", "of": {"defect": "F on Se's site"}, "method": {"name": "HSE06 supercell at one k-point, with the atoms held where r²SCAN+rVV10 left them after a search in PBEsol, and corrected for its size", "program": "VASP 6.6.1, with our DFT code for the band gap and the permittivities, and pydefect 0.10.1 for the correction", "known_error": "Twenty donors' levels were 0.13 eV from measured ones on average, but the eight deeper than 0.1 eV were 0.3 off and the worst 1.2."}, "notes": ["Charges from +1 to −1 were calculated, in a supercell of 48 atoms whose images lie 11.1 Å apart. There, at one mean-value k-point, away from Γ, VASP relaxed 13 defect structures with PBEsol, and then, with r²SCAN+rVV10, the best at each charge that the defect held. A relaxation stops, often at its first step in the second functional, once it is predicted to gain under 4 meV more in the first or 8 meV in the second, and that gain is counted. One that runs out of steps may have up to 50 meV left. The size correction (after Kumagai and Oba) uses a static permittivity of 10.4 to 10.5 by axis.", "Only the nearest neighbours are listed, so longer bonds may be left out.", "The remaining notes are on the crystal's structure and ground state.", "Without spin–orbit coupling, a narrow gap in r²SCAN+rVV10 of a compound of Sb, Te, Hg or Tl can be too wide as well as too narrow.", "With spin–orbit coupling a gap in r²SCAN+rVV10 is usually too narrow, so it needn't be nearer the real one than the gap without."], "caution": "Some of these results are doubtful; see the notes after them.", "values": {"host_band_gap_eV": 1.39, "stable_charges": [1, -1], "further_charges_may_be_stable": true, "transition_levels": [{"charges": "+1/-1", "above_valence_band_eV": 1.29, "below_conduction_band_eV": 0.1}]}, "structure": {"cell": {"a": 4.538, "b": 9.084, "c": 6.394}, "sites": [["Cd", "1a", 0, 0, 0], ["Cd", "1b", 0, 0.5, 0.0353], ["Cd", "2h", 0.5, 0.2618, 0.5], ["Te", "1c", 0.5, 0, 0.2603], ["Te", "2g", 0, 0.2581, 0.7595], ["Se", "1d", 0.5, 0.5, 0.2581]], "relaxed_in": "r²SCAN+rVV10", "starting_structure": "a calculated one from the Materials Project"}, "ground_state": {"method": "r²SCAN+rVV10", "program": "our DFT code", "energy_above_hull_meV_per_atom": 8, "magnetic_order": "none"}, "notes_on_the_results": {"notes": ["VASP then ran HSE06 on three of the defect's structures and on the perfect cell, with the atoms held. Those are the states that were stable in r²SCAN or might become so, and the hybrid hasn't tested any other charge. The valence-band top is the perfect cell's highest level, moved by r²SCAN's step from its k-point to the true top, and the gap of 1.4 eV is HSE06's by our DFT code. These values leave out spin–orbit coupling, which narrows the ground state's gap by 0.21 eV.", "As the Fermi level rises through the gap, the defect's charge goes from +1 to −1. (+1/−1) lies 1.29 eV above the valence-band top and 0.10 eV below the conduction-band bottom. It takes more than one electron at once, but there the charge 0 lies 0.09 eV higher by a hydrogen-like estimate, so near that a negative U isn't shown.", "Counting from the valence-band top, the study from r²SCAN+rVV10's energies, in the same gap, has (+1/−1) at 1.08 eV.", "At a charge of +1, it has 3 Cd at 2.36 to 2.41 Å, where Se had 4 Cd at 2.67 Å (of which 1 Cd is now 4.23 Å away), and lies 0.7 Å off the site, and one Cd atom has moved 0.8 Å away from the defect's site. At a charge of −1, it has 3 Cd at 2.21 to 2.76 Å, where Se had 4 Cd at 2.67 Å (of which 1 Cd is now 3.36 Å away), and lies 1.3 Å off the site, and one Cd atom has moved 0.9 Å towards the defect's site.", "The level (+1/−1) lies so near the conduction-band bottom that the charge −1 may not be stable."]}, "run_times": {"this_property": ["Our DFT code, r²SCAN single point, 2 runs (8 atoms): 12 s (36 k-points) and 19 s (140 k-points) on 4 vCPUs.", "Our DFT code, r²SCAN single point with band energies, 3 runs (8 atoms): from 8 s (36 k-points, bands at 4 k-points) to 22 s (36 k-points, bands at 78 k-points) on 4 vCPUs, summing to 50 s.", "Our DFT code, HSE06 single point with band energies (8 atoms, 72 k-points, bands at 1 k-point): 98 s on 16 vCPUs (AMD EPYC).", "Our DFT code, r²SCAN DFPT Γ-point phonons, permittivity and Born charges with their ground state (8 atoms, 96 k-points, 350-point k-mesh for the density and further k-points of its own for the field's response): 18 min on 4 vCPUs (Intel Xeon 6975P-C).", "pydefect, finite-size charge corrections, 14 runs: 2 to 3 s each on 4 vCPUs (AMD EPYC), summing to 29 s.", "Its runs, timed or not, include those on the perfect crystal, and the semilocal search for the defect's structures."]}}